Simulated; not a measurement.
{"formula": "ThOs4As12", "space_group": "Im-3", "property": "Seebeck coefficient against doping and temperature", "of": {"carriers": "electrons"}, "method": {"name": "Boltzmann equation at a constant relaxation time, on HSE06's bands with spin–orbit coupling, as our own script fitted them to its levels and r²SCAN's", "program": "The DFT code and BoltzTraP2 26.3.1", "known_error": "In our tests on 16 doped crystals with gaps under 1 eV in r²SCAN, it missed 66 measured coefficients by 20 μV/K in the median, and nine in ten by under 70."}, "notes": ["BoltzTraP2 interpolated the bands from 165 k-points that symmetry leaves distinct, and misses further points near the edges by about 2 meV.", "Each mass is that of one parabolic band with as many electrons and the same conductivity or Seebeck coefficient. Those are of the electrons alone, and count the undoped crystal's own among them.", "While one sign of carrier conducts, the coefficient depends on how the relaxation time changes with energy, and not on its length. The second set of values has scattering in proportion to the density of states, which in doped crystals missed measurements by more, nearly always falling short, and sometimes had the wrong sign.", "Doping only moves the Fermi level in the static crystal's bands, which is crude at 10²¹ per cm³. Phonon drag and polarons are left out, and whether the crystal can be so doped or so heated isn't calculated."], "caution": "Some of these results are doubtful; see the notes after them.", "structure": {"cell": {"a": 8.56}, "sites": [["Th", "2a", 0, 0, 0], ["Os", "8c", 0.25, 0.25, 0.25], ["As", "24g", 0, 0.1487, 0.347]], "relaxed_in": "r²SCAN", "starting_structure": "a calculated one from the Materials Project"}, "values": {"net_doping_per_cm3": [1e+18, 1e+19, 1e+20, 1e+21], "seebeck_coefficient_microvolt_per_K": {"300 K": [-637, -440, -246, -86], "600 K": [-614, -524, -328, -144], "900 K": [132, -368, -373, -185]}, "seebeck_coefficient_with_scattering_by_density_of_states_microvolt_per_K": {"300 K": [-576, -378, -188, -34], "600 K": [266, -443, -277, -108], "900 K": [370, 329, -281, -161]}, "conductivity_over_relaxation_time_1e18_per_ohm_m_s": {"300 K": [0.033, 0.32, 3.2, 26], "600 K": [0.027, 0.25, 2.4, 21], "900 K": [0.22, 0.26, 2.0, 18]}, "undoped_seebeck_coefficient_microvolt_per_K": {"600 K": 250, "900 K": 197}, "undoped_seebeck_coefficient_with_scattering_by_density_of_states_microvolt_per_K": {"600 K": 538, "900 K": 360}, "undoped_conductivity_over_relaxation_time_1e18_per_ohm_m_s": {"600 K": 0.016, "900 K": 0.24}, "undoped_carriers_of_each_sign_per_cm3": {"600 K": 1.6e+17, "900 K": 2.6e+18}, "fermi_level_above_the_conduction_band_bottom_eV": {"300 K": [-0.13, -0.07, 0.0, 0.1], "600 K": [-0.32, -0.2, -0.08, 0.07], "900 K": [-0.44, -0.35, -0.17, 0.03]}, "conductivity_mass_in_electron_masses": {"300 K": [0.87, 0.87, 0.88, 1.1], "600 K": [1.1, 1.1, 1.2, 1.4], "900 K": [1.4, 1.4, 1.4, 1.6]}, "seebeck_mass_in_electron_masses": {"300 K": [3.0, 3.1, 3.1, 3.0], "600 K": [3.0, 3.0, 3.0, 2.9], "900 K": [2.9, 2.9, 2.9, 2.8]}, "highest_power_factor_over_relaxation_time_1e10_W_per_m_K2_s": {"300 K": 24, "600 K": 44, "900 K": 62}, "doping_at_that_power_factor_per_cm3": {"300 K": 4e+20, "600 K": 7e+20, "900 K": 1e+21}, "seebeck_coefficient_at_that_power_factor_microvolt_per_K": {"300 K": -150, "600 K": -175, "900 K": -185}, "gap_of_these_bands_eV": 0.65}, "ground_state": {"method": "r²SCAN", "program": "dft", "energy_above_hull_meV_per_atom": 0, "magnetic_order": "none"}, "notes_on_the_results": {"notes": ["The bands are r²SCAN's, corrected by a fit to HSE06's own levels at 34 k-points. Near the edges the fit misses a point that is left out of it by about 6 meV, on average.", "The bands have a gap of 0.65 eV, against a gap of 0.53 eV in r²SCAN with spin–orbit coupling. HSE06 places f bands only roughly, so these results would be unreliable if the narrow f bands of Th lay near a band edge, which this calculation doesn't tell.", "Within 0.3 eV of their bottom, the conduction bands have minima at N (6 valleys), at P (2 valleys, 0.16 eV higher) and at N (6 valleys, 0.24 eV higher). Valleys with a barrier of under 15 meV between them count as one.", "The undoped crystal's own electrons and holes change the coefficient by 10 μV/K or more up to 10¹⁸ per cm³ at 600 K and up to 10¹⁹ at 900 K, and the second set's often at heavier doping and lower temperature too. Those values, of which some even have their sign reversed, hang on the gap, and on giving electrons and holes the same relaxation time.", "The undoped values hang on the gap, and the coefficient above all on the assumption that electrons and holes have the same relaxation time. At 300 K the gap is too wide for the sums to give them.", "The highest power factor is sought among the dopings of 10¹⁷ to 10²¹ per cm³ that give the coefficient the carriers' own sign, and leave the Fermi level within 0.5 eV of the gap. At 900 K it is still rising at one of those limits.", "The remaining notes are on the crystal's structure and ground state.", "At its size, the gap in r²SCAN is typically 20 to 40% too narrow, by our tests, and can be under half the real one."]}, "run_times": {"this_property": ["r²SCAN+SOC single point with band energies, 8 runs (17 atoms, 4×4×4 k-mesh): from 16 s (bands at 4 k-points) to 53 s (bands at 39 k-points) on 16 vCPUs (Intel Xeon), summing to 5.3 min.", "Gaussian-process model of a hybrid's correction to the bands, 3 runs: 1 s each on 4 vCPUs (AMD EPYC), summing to 3 s.", "HSE06+SOC single point with band energies, 5 runs (17 atoms, 3×3×3 k-mesh, bands at 6 k-points, light settings): 2.6 to 3.4 min each on 32 vCPUs (Intel Xeon), summing to 16 min.", "BoltzTraP2, band interpolation and Boltzmann transport (17 atoms, 11 bands, 165 irreducible k-points): 3 s on 4 vCPUs (AMD EPYC).", "BoltzTraP2, band interpolation and search for valleys (17 atoms, 11 bands, 165 irreducible k-points): 2 s on 4 vCPUs (AMD EPYC).", "Together these used 9.7 vCPU-hours."]}}